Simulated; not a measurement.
{"formula": "Ni2MnFe3(PO4)6", "space_group": "R3", "property": "relaxed structure and formation energy", "method": {"name": "r²SCAN+U (U = 2.4 eV on Ni, 1.7 eV on Mn and 2.5 eV on Fe)", "program": "dft", "known_error": "On oxides and halides with a U in our tests, it missed measured formation enthalpies by 0.03 eV per atom and volumes by 1% on average. Its competing phases and elements may have used any of our builds. Put on one zero, their energies agreed within 0.13 meV per atom in nine of ten, but about one magnetic run in fifty ended in another state."}, "notes": ["A learned potential took the relaxation's first steps, and DFT finished it. No distortion of lower symmetry was looked for, except any that an order of spins or orbitals brings, so the crystal may be unstable against one.", "The hull is built from a list of measured and predicted phases of these elements, in the same method. Most of those were relaxed by a learned potential and then loosely by DFT, which in a few left the potential's cell as it was.", "The energies of the metals with a U, and of O₂, F₂ and Cl₂, each have a shift that is fitted to measured formation enthalpies.", "The states at the Fermi level are averaged over about 0.1 eV.", "A label such as Ni1 counts that element's sites, in the structure's order.", "The formation energy is relative to Ni's fitted energy, Mn's fitted energy, Fe's fitted energy, black P (measured enthalpies usually start from red P or else from white P, which lies higher) and O₂'s fitted energy.", "A non-collinear magnetic order, of which none was calculated, may be lower.", "r²SCAN+U can choose the wrong magnetic order, or give one to a crystal that really has none."], "caution": "Some of these results are doubtful; see the notes after them.", "structure": {"cell": {"a": 8.494, "c": 20.308}, "sites": [["Ni", "3a", 0, 0, -0.0004], ["Ni", "3a", 0, 0, 0.4993], ["Mn", "3a", 0, 0, 0.6416], ["Fe", "3a", 0, 0, 0.1434], ["Fe", "3a", 0, 0, 0.3572], ["Fe", "3a", 0, 0, 0.8561], ["P", "9b", 0.002, 0.293, 0.7491], ["P", "9b", 0.0015, 0.7038, 0.2513], ["O", "9b", 0.0024, 0.8018, 0.189], ["O", "9b", 0.0028, 0.8029, 0.3132], ["O", "9b", 0.0184, 0.2039, 0.8113], ["O", "9b", 0.0089, 0.831, 0.9255], ["O", "9b", 0.0238, 0.1874, 0.4256], ["O", "9b", 0.1478, 0.4746, 0.3539], ["O", "9b", 0.168, 0.484, 0.739], ["O", "9b", 0.1743, 0.6832, 0.244]], "relaxed_in": "r²SCAN+U (U = 2.4 eV on Ni, 1.7 eV on Mn and 2.5 eV on Fe)", "before_relaxation": {"source": "a calculated one from the Materials Project", "space_group": "R3", "cell": {"a": 8.588, "c": 20.592}, "sites": [["Ni", "3a", 0, 0, 0], ["Ni", "3a", 0, 0, 0.4988], ["Mn", "3a", 0, 0, 0.6424], ["Fe", "3a", 0, 0, 0.1445], ["Fe", "3a", 0, 0, 0.3561], ["Fe", "3a", 0, 0, 0.8568], ["P", "9b", 0.0014, 0.2929, 0.7494], ["P", "9b", 0.0006, 0.7039, 0.2513], ["O", "9b", 0.0005, 0.7998, 0.1891], ["O", "9b", 0.0065, 0.8048, 0.3124], ["O", "9b", 0.0083, 0.1997, 0.8109], ["O", "9b", 0.0101, 0.8311, 0.9257], ["O", "9b", 0.0188, 0.1847, 0.4244], ["O", "9b", 0.1414, 0.4738, 0.3538], ["O", "9b", 0.1681, 0.4842, 0.7405], ["O", "9b", 0.1733, 0.6835, 0.2432]]}}, "values": {"formation_energy_eV_per_atom": -2.085, "energy_above_hull_meV_per_atom": 45, "band_gap_eV": 0.0, "states_at_fermi_level_per_eV_per_atom": 0.24, "unenhanced_sommerfeld_coefficient_mJ_per_K2_per_mol_of_atoms": 0.56, "density_g_per_cm3": 3.57, "volume_Å3_per_atom": 11.75, "magnetic_order": "ferromagnetic", "kind_of_order_is_decided_in_this_method": false, "net_moment_μB_per_formula_unit": 21.22, "dimensions_of_bonding": 3, "is_polar": true, "nearest_neighbours_Å": {"P–O": 1.51, "Mn–O": 1.85, "Fe–O": 1.89, "Ni–O": 2.09}, "neighbours": {"Ni1": "6 O (3 at 2.09 and 3 at 2.11 Å)", "Ni2": "6 O (3 at 2.12 and 3 at 2.13 Å)", "Mn": "6 O (3 at 1.85 and 3 at 1.93 Å) [MnO₆ octahedron, angles 79 to 97°]", "Fe1 and Fe2": "6 O at 1.91 to 2.07 Å [FeO₆ octahedron, angles 77 to 100°]", "Fe3": "6 O (3 at 1.89 and 3 at 2.04 Å) [FeO₆ octahedron, angles 78 to 99°]", "P1 and P2": "4 O at 1.51 to 1.57 Å", "O1, O2 and O3": "1 P at 1.51 Å and 1 Fe at 1.89 to 1.93 Å (P–O–Fe 151 to 152°)", "O4, O5 and O7": "1 P at 1.54 to 1.55 Å, 1 Fe at 2.04 to 2.07 Å and 1 Ni at 2.09 to 2.12 Å", "O6": "1 P at 1.53 Å and 1 Mn at 1.85 Å (P–O–Mn 155°)", "O8": "1 P at 1.57 Å, 1 Mn at 1.93 Å and 1 Ni at 2.13 Å"}, "shortest_distances_of_other_pairs_Å": {"Ni–Fe": 2.89, "Ni–Mn": 2.89}, "lowest_mixture_of_other_formulas": [{"formula": "FePO4", "space_group": "P-1", "share_of_atoms": 0.5, "formation_energy_eV_per_atom": -2.197, "structure_is_from": "the Materials Project"}, {"formula": "Ni2P2O7", "space_group": "P2_1/c", "share_of_atoms": 0.306, "formation_energy_eV_per_atom": -2.1, "structure_is_from": "the Materials Project"}, {"formula": "MnPO4", "space_group": "P2_1/c", "share_of_atoms": 0.167, "formation_energy_eV_per_atom": -2.34, "structure_is_by_analogy": true}, {"formula": "O2", "share_of_atoms": 0.028}], "energy_above_that_mixture_meV_per_atom": 45}, "notes_on_the_results": {"notes": ["Through its 6 O, Ni1 shares faces with 2 Fe, and corners with 6 P. Through its 6 O, Ni2 shares faces with 1 Mn and 1 Fe, and corners with 6 P. Through its 6 O, Mn shares a face with 1 Ni, and corners with 6 P. Through its 6 O, each Fe shares a face with 1 Ni, and corners with 6 P. Through its 4 O, each P shares corners with 2 Ni, 1 Mn and 3 Fe.", "The FePO₄ in the mixture lies 17 meV per atom below a measured form, which is in space group P3_121 (COD 1518115).", "No other structure of this formula was found to lie lower.", "The magnetic order is undecided, since the lowest states are too close to rank with confidence.", "Occupations of the d shells' natural orbitals, out of 1 for each spin, with U = 2.5 eV on Fe and 1.7 eV on Mn and 2.4 eV on Ni: Ni1, majority 1.00 × 3, 0.99 × 2 and minority 1.00 × 2, 0.99, 0.11 × 2; Ni2, majority 1.00 × 3, 0.99 × 2 and minority 1.00 × 2, 0.99, 0.11 × 2; Mn, majority 0.99 × 3, 0.46 × 2 and minority 0.29 × 2, 0.15 × 2, 0.11; Fe1, majority 1.00, 0.99 × 2, 0.98 × 2 and minority 0.22 × 2, 0.10 × 2, 0.07. Other sites are left out.", "The electrons with a U may settle in several states, and this is the lowest that a search found in this cell.", "Its Fermi level lies about 0.1 eV below a gap of about 1.7 eV, with 1 hole between them for every 36 atoms. A functional without exact exchange, or a high symmetry, can spread out a carrier that the real crystal traps.", "The crystal comes out as a metal with its U, which suits insulators: a U favours moments, and an order of charges or orbitals that would open a gap can be missed."]}, "run_times": {"relaxation_and_ground_state": ["The learned potential PET-OMat, first guess at the structure, which DFT may not use (36 atoms): 10 s on 4 vCPUs (AMD EPYC).", "r²SCAN+U single point, 66 runs (spin-polarised): from 11 s (36 atoms, 3×3×3 k-mesh) to 2.8 min (72 atoms, 108 k-points) on 16 vCPUs (AMD EPYC), summing to 45 min.", "r²SCAN+U single point, 6 runs (36 atoms, 16 k-points, spin-polarised, light settings): 20 to 46 s each on 4 vCPUs (AMD EPYC), summing to 3.7 min.", "r²SCAN+U search for the lowest filling of the orbitals, 2 runs (36 atoms, 9 k-points, spin-polarised, light settings): 40 s to 4.3 min each on 4 vCPUs (AMD EPYC).", "r²SCAN+U relaxation, 6 runs (spin-polarised): from 71 s (36 atoms, 98 k-points, 7 steps) to 2.3 min (72 atoms, 49 k-points, 7 steps) on 16 vCPUs, summing to 8.7 min.", "r²SCAN+U single point (36 atoms, 4×4×4 k-mesh, light settings): 34 s on 16 vCPUs (AMD EPYC).", "r²SCAN+U single point with band energies, 2 runs (36 atoms, 6×6×6 k-mesh, spin-polarised): 53 s (bands at 3 k-points) and 2.1 min (bands at 90 k-points) on 16 vCPUs (AMD EPYC).", "Together these used 16 vCPU-hours."]}}